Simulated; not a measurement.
{"formula": "ZrV4W", "space_group": "F-43m", "property": "magnetic ground state among collinear orders", "method": {"name": "r²SCAN", "program": "dft", "known_error": "On metals of V to Ni other than oxides and halides in our tests, it told rightly whether a magnet has a net moment or is an antiferromagnet in 82 of 96, made strong magnets' net moments 14% too large on average, and gave moments to 13 of 22 that have no magnetic order. Its competing phases and elements may have used any of our builds. Put on one zero, their energies agreed within 0.13 meV per atom in nine of ten, but about one magnetic run in fifty ended in another state."}, "notes": ["The moments are spins alone, and a site's is that within a sphere whose radius is about 0.4 of its atom's shortest bond.", "The values with spin–orbit coupling rest on a further run, with no atom moved and the spins started along c. All the others leave it out.", "This is the lowest state found from seven collinear starts."], "caution": "Some of these results are doubtful; see the notes after them.", "structure": {"cell": {"a": 7.142}, "sites": [["Zr", "4a", 0, 0, 0], ["V", "16e", 0.6252, 0.6252, 0.6252], ["W", "4c", 0.25, 0.25, 0.25]], "relaxed_in": "r²SCAN", "starting_structure": "a calculated one from the Alexandria database"}, "values": {"magnetic_order": "ferromagnetic", "kind_of_order_is_decided_in_this_method": false, "net_moment_μB_per_formula_unit": 0.46, "magnetisation_T": 0.059, "site_moments_μB": {"Zr": 0.03, "V": 0.07}, "spin_polarisation_at_fermi_level_percent": -20, "with_spin_orbit": {"net_spin_moment_μB_per_formula_unit": 0.54}, "without_it_on_the_same_k_points": {"net_spin_moment_μB_per_formula_unit": 0.76}}, "ground_state": {"method": "r²SCAN", "program": "dft", "energy_above_hull_meV_per_atom": 60}, "notes_on_the_results": {"notes": ["Its moments are too faint for the states to be ranked, so the kind of order isn't decided.", "The polarisation is averaged over about 0.1 eV, and is negative since it favours the minority spin.", "DFT often gives a metal weak moments that the real one lacks, so this one's may not be real.", "Its states at the Fermi level have no value with spin–orbit coupling, since the ground state and the further runs with it and without it don't all have the same net moment, which may or may not be the coupling's doing."]}}